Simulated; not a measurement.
{"formula": "Ba2Ru2Ge2N", "space_group": "C2/m", "property": "Mössbauer parameters", "of": {"nucleus": "99Ru"}, "method": {"name": "r²SCAN", "program": "dft", "known_error": "In our tests its isomer shifts missed 11 measured ones by 0.06 mm/s on average, of a range of 1.9."}, "notes": ["The parameters are for atoms at rest. Velocities are for the γ ray of 89.4 keV. The coupling is eQVzz, for the excited level's tabulated quadrupole moment Q of +231 mb (Stone, IAEA, INDC(NDS)-0833, 2021).", "The isomer shift is against Ru metal, from the density at the nucleus by a straight line that is fitted to the measured shifts of 11 sites. Four of those are complex ions, which we calculated in salts of our own choice. We haven't compared this nucleus's calculated couplings with measured ones.", "Where the asymmetry is near 1, the signs and Vzz's axis say little."], "caution": "Some of these results are doubtful; see the notes after them.", "values": {"sites": {"Ru": {"isomer_shift_mm_per_s": -0.21, "quadrupole_coupling_mm_per_s": 0.1, "Vzz_1e21_V_per_m2": 1.31, "asymmetry": 0.85, "Vzz_axis": "at 22° to its shortest bond (to N)"}}}, "structure": {"cell": {"a": 11.817, "b": 4.158, "c": 7.739, "beta": 123.96}, "sites": [["Ba", "4i", 0.4425, 0, 0.6876], ["Ru", "4i", 0.1763, 0, 0.0614], ["Ge", "4i", 0.1992, 0, 0.7652], ["N", "2a", 0, 0, 0]], "relaxed_in": "r²SCAN", "starting_structure": "a calculated one from the Alexandria database"}, "ground_state": {"method": "r²SCAN", "program": "dft", "energy_above_hull_meV_per_atom": 0, "magnetic_order": "none"}, "notes_on_the_results": {"notes": ["At Ru, a coarser mesh of k-points changes the quadrupole coupling by 0.01 mm/s.", "By Löwdin's projections, Ru's d orbitals hold 7.22 electrons, and dxy + dx²−y² − (dxz + dyz)/2 − dz² is +0.33, with z along the axis of Vzz. These counts move charge from anions to cations, so they compare only between sites with like neighbours, and to about 0.03 electron. A positive imbalance makes Vzz more positive, but uneven p orbitals, which aren't counted, often outweigh it."]}, "run_times": {"this_property": ["r²SCAN single point with electric field gradients, 2 runs (7 atoms): 15 s (1,200 k-points) and 31 s (2,673 k-points) on 16 vCPUs (AMD EPYC).", "r²SCAN single point (7 atoms, 640 k-points): 12 s on 16 vCPUs (AMD EPYC).", "Together these used 15 vCPU-minutes."]}}